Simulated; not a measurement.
{"formula": "SrSc2S4", "space_group": "Pnma", "property": "point defect", "of": {"defect": "Cl on S's site", "site": ["S", "4c", 0.3777, 0.25, 0.5269]}, "method": {"name": "HSE06 supercell at one k-point, with the atoms held where r²SCAN left them after a search in PBEsol, and corrected for its size", "program": "VASP 6.6.1, with our DFT code for the band gap and the permittivities, and pydefect 0.10.1 for the correction", "known_error": "Twenty donors' levels were 0.13 eV from measured ones on average, but the eight deeper than 0.1 eV were 0.3 off and the worst 1.2."}, "notes": ["Only the nearest neighbours are listed, so longer bonds may be left out.", "A shallow level's depth isn't the hybrid's own, since the model takes its mass and permittivity from the study in r²SCAN.", "The remaining notes are on the crystal's structure and ground state.", "The gap in r²SCAN is typically 20 to 30% too narrow, by our tests."], "caution": "Some of these results are doubtful; see the notes after them.", "structure": {"cell": {"a": 11.692, "b": 3.793, "c": 13.707}, "sites": [["Sr", "4c", 0.2392, 0.25, 0.1661], ["Sc", "4c", 0.0598, 0.25, 0.3903], ["Sc", "4c", 0.0811, 0.25, 0.9014], ["S", "4c", 0.0863, 0.25, 0.5747], ["S", "4c", 0.2964, 0.25, 0.8398], ["S", "4c", 0.3777, 0.25, 0.5269], ["S", "4c", 0.4721, 0.25, 0.2844]], "relaxed_in": "r²SCAN", "starting_structure": "a measured one from the Crystallography Open Database"}, "values": {"host_band_gap_eV": 2.33, "stable_charges": [1, 0], "transition_levels": [{"charges": "+1/0", "above_valence_band_eV": 2.3, "below_conduction_band_eV": 0.03, "kind": "shallow donor"}]}, "ground_state": {"method": "r²SCAN", "program": "our DFT code", "energy_above_hull_meV_per_atom": 0, "magnetic_order": "none"}, "notes_on_the_results": {"notes": ["Charges from +1 to −1 were calculated, in a supercell of 84 atoms whose images lie 11.4 Å apart. There, at one mean-value k-point, away from Γ, VASP relaxed twelve defect structures with PBEsol, and then, with r²SCAN, the best at each charge that the defect held. A relaxation stops, often at its first step in the second functional, once it is predicted to gain under 4 meV more in the first or 8 meV in the second, and that gain is counted. One that runs out of steps may have up to 50 meV left. The size correction (after Kumagai and Oba) uses a static permittivity of 15.1 to 18.8 by axis. Of three sites it is on the one that is lowest at a charge of +1, by 0.06 and 0.07 eV in PBEsol. Its other charges were started only there, and on another site its levels may differ. Of the four sites that S has, only three were calculated.", "VASP then ran HSE06 on two of the defect's structures and on the perfect cell, with the atoms held. Those are the states that were stable in r²SCAN or might become so, and the hybrid hasn't tested any other charge. The valence-band top is the perfect cell's highest level, moved by r²SCAN's step from its k-point to the true top, and the gap of 2.3 eV is HSE06's by our DFT code.", "As the Fermi level rises through the gap, the defect's charge goes from +1 to 0. (+1/0) is shallow: no deeper state of its electron was found, and a hydrogen-like model with a calculated band mass of 0.64 free-electron masses binds it by roughly 0.031 eV. No negative state was found to be stable in the gap.", "Counting from the valence-band top, the study from r²SCAN's energies, in the same gap, has (+1/0) shallow, about 0.031 eV from the conduction-band bottom by a hydrogen-like model.", "At a charge of +1, it has 3 Sc at 2.72 to 2.76 Å and 2 Sr at 3.07 Å, where S had 3 Sc at 2.57 to 2.61 Å and 2 Sr at 3.02 Å.", "In HSE06 some of the charge is in a band at a charge of 0, so that state is left out.", "At a charge of −1 the extra electrons spread widely from each of the search's usual starting structures that settled in PBEsol, whose conduction band lies too low. So four distorted starting structures were relaxed again at a k-point where that band lies 0.40 eV higher. None gave a settled structure with those electrons localised in the gap. A DX centre isn't ruled out.", "These further numbers aren't settled. A state at a charge of 0 isn't counted, since some of the charge is in a band. If it is counted, then by HSE06's own states, at +1 and 0, (+1/0) lies 0.12 eV inside the conduction band. The energy of so spread an electron depends on the cell. At its one k-point, the perfect crystal's lowest empty level lies 0.29 eV above the conduction-band bottom, and the electron gains up to 0.07 eV by exchange with itself."]}, "run_times": {"this_property": ["Our DFT code, r²SCAN single point (28 atoms, 20 k-points): 49 s on 4 vCPUs (Intel Xeon Platinum 8259CL).", "Our DFT code, HSE06 single point with band energies (28 atoms, 24 k-points, bands at 2 k-points): 4.1 min on 32 vCPUs (AMD EPYC).", "Our DFT code, r²SCAN single point with band energies (28 atoms, 48 k-points, bands at 4 k-points): 11 s on 16 vCPUs (AMD EPYC).", "Our DFT code, r²SCAN DFPT Γ-point phonons, permittivity and Born charges with their ground state (28 atoms, 24 k-points, further k-points of its own for the field's response): 2.6 min on 16 vCPUs (AMD EPYC).", "pydefect, finite-size charge corrections, 13 runs: 2 to 3 s each on 4 vCPUs, summing to 27 s.", "Its runs, timed or not, include those on the perfect crystal, and the semilocal search for the defect's structures."]}}